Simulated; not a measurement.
{"formula": "CsK(BH4)2", "space_group": "R-3m", "property": "Bader charges", "method": {"name": "r²SCAN, with Bader's analysis of the density", "program": "our DFT code", "known_error": "In our tests on over 100 crystals, our DFT code's and VASP's mean charges of an element differed by 0.01 e in the median, and by about 0.3 e at most, in perchlorates, where our DFT code's match a calculation with all the electrons."}, "notes": ["A Bader charge is not an oxidation state: in a salt it's usually smaller, and in an alloy it also counts how the atoms share the space.", "Our own script averages the atoms' charges, and gives any maximum of the density on a bond between two like atoms of a non-metal or metalloid to those atoms.", "The remaining notes are on the crystal's structure and ground state.", "The gap in r²SCAN is typically 20 to 30% too narrow, by our tests."], "structure": {"cell": {"a": 4.961, "c": 23.698}, "sites": [["Cs", "3a", 0, 0, 0], ["K", "3b", 0, 0, 0.5], ["B", "6c", 0, 0, 0.2392], ["H", "6c", 0, 0, 0.1875], ["H", "18h", 0.1342, 0.8658, 0.2568]], "relaxed_in": "r²SCAN", "starting_structure": "a calculated one, made by putting other elements into a structure from the Materials Project or the Crystallography Open Database and relaxing it with the learned potential PET-OMat"}, "values": {"mean_charges_e": {"Cs": 0.86, "K": 0.87, "B": 1.8, "H": -0.67}, "mean_basin_volumes_Å3": {"Cs": 38.7, "K": 21.6, "B": 4.1, "H": 12.1}}, "ground_state": {"method": "r²SCAN", "program": "our DFT code", "energy_above_hull_meV_per_atom": 2, "magnetic_order": "none"}, "run_times": {"this_property": ["Our DFT code, r²SCAN single point with Bader charges (12 atoms, 256 k-points): 13 s on 4 vCPUs (Intel Xeon)."]}}